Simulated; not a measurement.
{"film": "amorphous Ga₂O₃", "guest": "Zr", "charge": "+4", "method": "Plane-wave PAW DFT in our DFT code, at Γ, in fixed periodic cells with one added atom of the guest. Many starts were proposed by a learned potential, and r²SCAN found every structure here, with a cutoff of 330 eV, coarse grids and a held total spin. Energies are single points at those structures, with a free spin and the program's search for lower electronic states, in r²SCAN, r²SCAN+rVV10 and PBEsol at 570 eV, and in HSE06 and DD-PBE0 at 510 eV. (The cutoffs are smooth, and the program's warnings quote their upper ends, 10% higher.) Another method may prefer another site, spin or path than r²SCAN's. DD-PBE0 is PBE0 with 1/ε∞ of exact exchange, here 0.29. A full shell with a wide gap was tested for a magnetic state only in r²SCAN. There is no spin–orbit coupling, and no thermal or zero-point term. A cell's highest filled and lowest empty Kohn–Sham levels are given where they lie at the guest, shifted for its images, which can put them outside the gap.", "cells": "The film is modelled by 6 periodic cells, with no surface, which were chosen from 8 for a low energy and a wide gap. First the learned potential PET-MAD-S 1.6 quenched them from the melt at a median rate of about 50 K/ps, with springs to keep hot anions from pairing. r²SCAN, in an earlier build of our DFT code, then aged each by keeping whichever of over 100 local disturbances lowered it, and r²SCAN+rVV10 relaxed it to zero stress. This record uses 2 of them.", "check_against_measurements": "This film and charge haven't been checked. In the method's main check, which it missed, singly charged ions' barriers in SiO₂ and As₂Se₃ were about a quarter too low. Six looser comparisons were from 56% too low to 31% too high, and four disputed or doubtful measurements were missed by factors of 2 to 9.", "known_errors": "Cells' barriers scatter by a median 21% of their mean. A missed chain leaves a barrier too high, and a missed site too low. Searched twice as hard from another seed, 11 barriers under 2.8 eV moved by a mean of 7% (37% at worst). Higher ones are usually too high: 11 moved by a mean of 12% (39% at worst), mostly downwards. The RPA, at r²SCAN's structures, differed from 113 full shells' barriers by a mean of 4%, and VASP's r²SCAN from 14 barriers by 1%. In cells four times as large, 9 barriers at charge +1 moved by a mean of 1.4%, and 3 other saddles weren't found again. Real films have rarer and deeper traps, and other defects, than a few small cells do.", "film_alone": {"atoms_in_a_cell": {"Ga": 42, "O": 63}, "density_g_per_cm3": 5.33, "r²SCAN_permittivity_at_Γ_as_a_median_of_three_cells": {"static": 11.27, "optical": 3.47}, "gap_at_Γ_eV": {"r²SCAN": 2.6, "r²SCAN+rVV10": 2.55, "PBEsol": 1.95, "HSE06": 3.78, "DD-PBE0": 4.93}}, "definitions": "A cell's barrier is the highest top on the lowest chain of hops found that takes the guest from its lowest site to a site at least 10 Å away, and counts from the lowest site. The search, in r²SCAN, pulled the guest from the low sites in many directions, ran elastic bands between some of them, converged the saddles that mattered, and relaxed to both sides of each. The other methods were run only at the first site and r²SCAN's one or two highest tops, so they can miss their own highest. It's that atom's own barrier, with no field and no other defect. The charge is the whole cell's, and the barrier has no correction for its images. The film's strain energy is that of its atoms as they stand, with the guest taken away, over the untouched film. Its lasting change compares the last site with the first, each emptied and relaxed. Two of the film's atoms count as bonded up to 0.33 Å over their covalent radii's sum, unless both are Si, Ge, B or P and they share two or more N, O or C neighbours. A bond is listed as broken or made only if their distance also changes by over 0.5 Å, and a metal's contacts with metals, Si or Ge aren't listed.", "this_charge's_mean_energy_over_the_stablest_at_mid-gap_eV": {"r²SCAN": 0.0, "HSE06": 0.0}, "mean_barrier_eV": {"r²SCAN": 4.84, "r²SCAN+rVV10": 4.83, "PBEsol": 4.5, "HSE06": 4.94, "DD-PBE0": 5.04}, "methods_spread_percent_of_r²SCAN's": 11, "methods_agree_on_the_cells'_order": true, "rates": {"about": "log₁₀ of the rate a second of such a move, from each method's mean barrier, with an assumed prefactor of 10¹³ a second, no field, and the film and the charge unchanged. An error of 0.2 eV is 1.5 powers of ten at 400 °C.", "100 °C": {"r²SCAN": -52.4, "r²SCAN+rVV10": -52.2, "PBEsol": -47.8, "HSE06": -53.7, "DD-PBE0": -55.1, "r²SCAN's_slowest_and_fastest_cells": [-62.4, -42.3]}, "400 °C": {"r²SCAN": -23.2, "r²SCAN+rVV10": -23.2, "PBEsol": -20.7, "HSE06": -24.0, "DD-PBE0": -24.7, "r²SCAN's_slowest_and_fastest_cells": [-28.8, -17.6]}}, "by_cell": {"cell 1": {"search": "4 paths that a learned potential proposed, 296 pulls and 14 bands met 233 sites and 47 converged saddles, in 18,337 force calls, of which the last 763 gained little or nothing.", "barrier_eV": {"r²SCAN": 4.09, "r²SCAN+rVV10": 4.05, "PBEsol": 3.66, "HSE06": 4.28, "DD-PBE0": 4.38}, "r²SCAN": {"lowest_site": {"film's_bonds_changed": {"broken": {"Ga–O": 21}, "made": {"Ga–O": 15}}, "neighbours_Å": "O 1.97, O 1.99, O 2.06, O 2.09, O 2.16, O 2.33", "guest's_Bader_charge_e": 2.7, "cell's_moment_μB": 0, "film's_strain_energy_eV": 7.83, "atoms_within_3.6_Å_of_the_guest_xyz": "O 1.51 1.25 -0.13; O -1.58 1.20 -0.12; O -0.79 -1.86 0.39; O 0.43 -0.91 -1.83; O -0.18 0.42 2.11; O 1.85 -0.94 1.05; Ga -0.47 -2.47 -1.46; Ga 3.09 0.07 0.01; Ga 1.50 -0.53 2.81; Ga -2.93 0.74 -1.31; Ga -1.26 3.04 -0.26; O -2.43 -0.83 -2.07; Ga 0.42 -3.12 1.13; Ga 0.53 2.20 2.57; Ga 1.65 2.94 -0.75; O -0.03 3.16 -1.59; O -0.35 3.33 1.30"}, "highest_top": {"distance_from_the_lowest_site_Å": 3.5, "film's_bonds_changed_since_then": {"broken": {"Ga–O": 14}, "made": {"Ga–O": 18}}, "neighbours_Å": "O 1.94, O 1.99, O 2.06, O 2.06, O 2.29, O 2.83", "guest's_Bader_charge_e": 2.62, "cell's_moment_μB": 0, "film's_strain_energy_eV": 10.32, "atoms_within_3.6_Å_of_the_guest_xyz": "O 1.85 0.43 0.39; O -0.88 0.75 -1.62; O 0.58 -1.55 -1.22; O -1.12 1.23 1.21; O 0.37 -1.02 2.02; Ga 1.39 0.51 2.33; O -2.18 -1.34 -1.21; Ga -0.86 -1.01 -2.57; Ga 2.60 -0.98 -0.87; Ga -2.68 0.59 -1.12; O 0.42 3.09 0.01; O -0.63 -3.17 0.81; Ga -2.26 0.47 2.45; O 2.25 0.01 -2.51; Ga -1.36 3.03 0.67; O -2.37 -1.30 2.07; Ga 0.73 -3.31 -0.43; O 2.25 -2.57 0.49"}, "hops": [{"top_eV": 2.31, "top_is": "the highest point of a pull or a band, as no saddle converged", "neighbours_at_the_top_Å": "O 2.02, O 2.07, O 2.09, O 2.18, O 2.35, O 2.40, O 2.44", "next_site_eV": 0.72, "neighbours_there_Å": "O 2.05, O 2.12, O 2.14, O 2.15, O 2.21, O 2.26, O 2.29", "guest_moves_Å": 2.1, "film's_largest_move_Å": 2.1}, {"top_eV": 2.24, "neighbours_at_the_top_Å": "O 2.00, O 2.08, O 2.09, O 2.16, O 2.19, O 2.22, O 2.96", "next_site_eV": 1.34, "neighbours_there_Å": "O 2.13, O 2.15, O 2.15, O 2.17, O 2.18, O 2.25, O 2.28, O 2.36", "guest_moves_Å": 0.8, "film's_largest_move_Å": 1.1, "lesser_sites_passed": 1}, {"top_eV": 4.09, "neighbours_at_the_top_Å": "O 1.94, O 1.99, O 2.06, O 2.06, O 2.29, O 2.83", "next_site_eV": 0.33, "neighbours_there_Å": "O 1.96, O 2.00, O 2.04, O 2.13, O 2.15", "guest_moves_Å": 3.5, "film's_largest_move_Å": 3.3, "lesser_sites_passed": 1}, {"top_eV": 1.6, "neighbours_at_the_top_Å": "O 1.94, O 1.99, O 2.08, O 2.13, O 2.50", "next_site_eV": 0.72, "neighbours_there_Å": "O 1.96, O 2.01, O 2.13, O 2.22, O 2.33", "guest_moves_Å": 1.8, "film's_largest_move_Å": 1.6, "lesser_sites_passed": 1}, {"top_eV": 1.13, "neighbours_at_the_top_Å": "O 1.96, O 2.02, O 2.14, O 2.20, O 2.32", "next_site_eV": 0.76, "neighbours_there_Å": "O 2.08, O 2.08, O 2.18, O 2.19, O 2.25, O 2.37", "guest_moves_Å": 0.4, "film's_largest_move_Å": 1.7}, {"top_eV": 3.11, "neighbours_at_the_top_Å": "O 1.92, O 1.96, O 2.13, O 2.25, O 2.65, O 2.91", "next_site_eV": 2.79, "neighbours_there_Å": "O 1.97, O 2.05, O 2.07, O 2.22, O 2.28, O 2.57, O 2.88", "guest_moves_Å": 3.3, "film's_largest_move_Å": 0.8, "lesser_sites_passed": 1}], "film's_bonds_changed_at_the_end": {"broken": {"Ga–O": 19}, "made": {"Ga–O": 18}}, "lasting_change_in_the_film_eV": -0.4}}, "cell 2": {"search": "258 pulls and 14 bands met 239 sites and 24 converged saddles, in 18,400 force calls, of which the last 2,111 gained little or nothing.", "barrier_eV": {"r²SCAN+rVV10": 5.61, "PBEsol": 5.34, "HSE06": 5.61, "DD-PBE0": 5.7}, "r²SCAN": {"lowest_site": {"film's_bonds_changed": {"broken": {"Ga–O": 12}, "made": {"Ga–O": 15}}, "neighbours_Å": "O 2.08, O 2.10, O 2.14, O 2.16, O 2.18, O 2.19", "guest's_Bader_charge_e": 2.75, "cell's_moment_μB": 0, "film's_strain_energy_eV": 7.21, "atoms_within_3.6_Å_of_the_guest_xyz": "O -0.90 0.42 1.83; O -1.76 0.75 -0.87; O 0.46 2.05 -0.44; O 0.09 -0.98 -1.92; O 2.06 -0.13 0.71; O -0.94 -1.84 0.73; Ga 0.21 -2.77 -1.64; Ga -1.50 -1.23 2.60; O 1.22 -3.06 -0.10; Ga 2.48 1.41 1.65; Ga -3.27 -0.33 -0.51; Ga -2.02 2.57 -0.64; Ga 1.11 2.58 -2.12; Ga -2.49 1.41 2.18; O 1.52 1.02 -3.10"}, "highest_top": {"distance_from_the_lowest_site_Å": 8.3, "film's_bonds_changed_since_then": {"broken": {"Ga–O": 38}, "made": {"Ga–O": 29}}, "neighbours_Å": "O 1.91, O 1.92, O 2.03, O 2.16, O 2.97", "guest's_Bader_charge_e": 2.6, "cell's_moment_μB": 0, "film's_strain_energy_eV": 11.09, "atoms_within_3.6_Å_of_the_guest_xyz": "O -0.56 -1.02 -1.51; O 1.87 -0.40 -0.11; O -0.12 1.83 -0.88; O -1.48 0.80 1.36; Ga -1.18 2.50 0.47; O 0.81 2.09 1.95; O 0.88 -1.52 2.48; Ga 2.43 -1.14 1.48; Ga -0.77 1.52 -2.70; O 0.00 -3.18 0.27; O -2.36 0.83 -2.01; Ga -2.38 -1.03 -2.21; Ga 0.59 -1.32 -3.09; O 0.62 0.51 -3.36"}, "hops": [{"top_eV": 5.39, "neighbours_at_the_top_Å": "O 2.00, O 2.06, O 2.11, O 2.13, O 2.16, O 2.59", "next_site_eV": 1.82, "neighbours_there_Å": "O 1.92, O 1.98, O 2.01, O 2.14, O 2.27", "guest_moves_Å": 7.0, "film's_largest_move_Å": 2.6, "lesser_sites_passed": 9}, {"top_eV": 3.4, "neighbours_at_the_top_Å": "O 1.99, O 2.03, O 2.09, O 2.15, O 2.16, O 2.61", "next_site_eV": 1.59, "neighbours_there_Å": "O 2.01, O 2.03, O 2.04, O 2.18, O 2.20, O 2.23", "guest_moves_Å": 0.7, "film's_largest_move_Å": 2.4, "lesser_sites_passed": 5}, {"top_eV": 5.48, "top_is": "the highest point of a pull or a band, as no saddle converged", "neighbours_at_the_top_Å": "O 1.96, O 1.97, O 2.15, O 2.18, O 2.25, O 2.33", "next_site_eV": 0.98, "neighbours_there_Å": "O 1.97, O 2.07, O 2.11, O 2.16, O 2.21, O 2.22", "guest_moves_Å": 0.2, "film's_largest_move_Å": 1.6, "lesser_sites_passed": 3}, {"top_eV": 4.6, "neighbours_at_the_top_Å": "O 1.94, O 2.03, O 2.13, O 2.15, O 2.19, O 2.38, O 2.78", "next_site_eV": 3.08, "neighbours_there_Å": "O 1.97, O 2.02, O 2.04, O 2.05, O 2.20, O 2.56", "guest_moves_Å": 3.4, "film's_largest_move_Å": 2.7, "lesser_sites_passed": 2}, {"top_is": "the highest point of a pull or a band, as no saddle converged", "neighbours_at_the_top_Å": "O 1.91, O 1.92, O 2.03, O 2.16, O 2.97", "next_site_eV": 2.06, "neighbours_there_Å": "O 1.95, O 2.06, O 2.06, O 2.15, O 2.41, O 2.46", "guest_moves_Å": 3.3, "film's_largest_move_Å": 1.8, "lesser_sites_passed": 5}, {"top_eV": 4.8, "neighbours_at_the_top_Å": "O 1.94, O 1.97, O 2.01, O 2.11, O 2.77", "next_site_eV": 4.02, "neighbours_there_Å": "O 1.93, O 2.08, O 2.13, O 2.14, O 2.26, O 2.57", "guest_moves_Å": 1.7, "film's_largest_move_Å": 1.2, "lesser_sites_passed": 1}], "film's_bonds_changed_at_the_end": {"broken": {"Ga–O": 38}, "made": {"Ga–O": 34}}, "lasting_change_in_the_film_eV": 1.05}}}, "doubts": ["Some of these results are doubtful; see the notes after them."], "notes_on_the_results": {"doubts": ["The search in cell 1 was still finding lower chains or sites near its end.", "At the highest top in cell 2, in PBEsol, an electron lies in the film, away from the guest.", "The highest top in cell 2 is the highest point of a pull or a band, as no saddle converged, so it's rough, and more often too high than too low."]}, "run_times": ["further relaxations at one charge, in r²SCAN at the searches' cutoff, in our DFT code, 2 runs (106 atoms): 60 to 78 s each on one H100.", "a stretch of the search for hops, in r²SCAN at the searches' cutoff, in our DFT code, 4 runs (106 atoms): 307 to 1,438 s each on one H100.", "searches for saddles and their ends with a learned potential, and not DFT, 4 runs (106 atoms): 588 to 725 s each on one shared H100.", "saddles from proposed paths, in r²SCAN at the searches' cutoff, in our DFT code (106 atoms): 84 s on one H100.", "single points in r²SCAN, with the search for lower states, in our DFT code, 8 runs (105 to 106 atoms): 146 to 759 s each on 8 vCPUs (AMD EPYC 9755).", "single points in r²SCAN, then r²SCAN+rVV10, then PBEsol, with the search for lower states, in our DFT code, 5 runs (106 atoms): 117 to 238 s each on 8 vCPUs (AMD EPYC 9755).", "single points in HSE06, then DD-PBE0, with the search for lower states, in our DFT code, 5 runs (106 atoms): 15 to 35 s each on one H100.", "relaxations of the film with the guest taken out, in r²SCAN at the searches' cutoff, in our DFT code, 2 runs (105 atoms): 370 to 2,143 s each on 4 vCPUs (AMD EPYC 9755)."]}